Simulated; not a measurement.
{"formula": "La2CoNi3Sb4", "space_group": "P-4m2", "property": "altermagnetism and spin splitting", "method": {"name": "r²SCAN", "program": "dft", "known_error": "Its classing of a given order agreed with a second analysis for all 137 antiferromagnets in our tests, so it is as sure as the calculated order and structure."}, "notes": ["The values leave out spin–orbit coupling.", "The remaining notes are on the crystal's structure and ground state.", "r²SCAN puts the magnetic metals Cr, Fe and Co too low in energy beside many of their compounds, so one that has been made can seem unstable, most of all where that element is among its competing phases.", "r²SCAN can give a metal moments that are too large, or that the real one lacks, and can choose the wrong order."], "caution": "The crystal's structure or ground state is in some doubt; see the notes after the results.", "values": {"is_altermagnet": false, "largest_spin_moment_within_a_sphere_μB": 1.6}, "structure": {"cell": {"a": 4.493, "c": 10.088}, "sites": [["La", "2g", 0, 0.5, 0.24], ["Co", "1a", 0, 0, 0], ["Ni", "1b", 0.5, 0.5, 0], ["Ni", "2g", 0, 0.5, 0.6192], ["Sb", "1c", 0.5, 0.5, 0.5], ["Sb", "1d", 0, 0, 0.5], ["Sb", "2g", 0, 0.5, 0.8702]], "relaxed_in": "r²SCAN", "starting_structure": "a calculated one from the Alexandria database"}, "ground_state": {"method": "r²SCAN", "program": "dft", "energy_above_hull_meV_per_atom": 32, "magnetic_order": "antiferromagnetic", "kind_of_order_is_decided_in_this_method": false}, "notes_on_the_results": {"notes": ["In the calculated order, spins are parallel out to 10.05 Å, and opposed in all of the Co–Co pairs at 10.09 Å and in all at 11.04 Å. The real crystal's pattern can be another.", "It isn't an altermagnet, since a translation takes one spin's atoms to the other's, which makes the two spins' bands the same at every k-point. None of the orders that were searched is one.", "The remaining notes are on the crystal's structure and ground state.", "The magnetic order is undecided, since the lowest states are too close to rank with confidence."]}}